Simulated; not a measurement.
{"formula": "Sr3Si2As4", "space_group": "C2/c", "property": "electric field gradients and quadrupole couplings", "method": {"name": "r²SCAN+rVV10", "program": "dft", "known_error": "In our tests on 74 crystals, 83 quadrupole couplings of various elements lay typically 10% from the measured ones, and within 25% four times in five, though small ones can be far off."}, "notes": ["The gradients are for atoms at rest. Vzz is the tensor's principal value of largest size. A coupling is the size of eQVzz/h, for the isotope's tabulated quadrupole moment Q (Stone, IAEA, INDC(NDS)-0833, 2021). A site's number counts its element's sites in the structure's order.", "The remaining notes are on the crystal's structure and ground state.", "The gap in r²SCAN+rVV10 is typically 20 to 30% too narrow, by our tests."], "values": {"sites": {"Sr1": {"Vzz_1e21_V_per_m2": -3.61, "asymmetry": 0.6, "isotope": "87Sr", "quadrupole_coupling_size_MHz": 26.6, "highest_NQR_line_MHz": 4.3}, "Sr2": {"Vzz_1e21_V_per_m2": -4.22, "asymmetry": 0.02, "isotope": "87Sr", "quadrupole_coupling_size_MHz": 31.1, "highest_NQR_line_MHz": 5.19}, "Sr3": {"Vzz_1e21_V_per_m2": 6.45, "asymmetry": 0.3, "isotope": "87Sr", "quadrupole_coupling_size_MHz": 47.5, "highest_NQR_line_MHz": 7.87}, "Si": {"Vzz_1e21_V_per_m2": -2.79, "asymmetry": 0.61}, "As1": {"Vzz_1e21_V_per_m2": 16.4, "asymmetry": 0.05, "Vzz_axis": "towards a neighbouring Si", "isotope": "75As", "quadrupole_coupling_size_MHz": 124, "highest_NQR_line_MHz": 61.8}, "As2": {"Vzz_1e21_V_per_m2": -16.9, "asymmetry": 0.41, "Vzz_axis": "at 90° to its shortest bond (to Si)", "isotope": "75As", "quadrupole_coupling_size_MHz": 127, "highest_NQR_line_MHz": 65.4}}}, "structure": {"cell": {"a": 9.197, "b": 16.824, "c": 7.373, "beta": 122.49}, "sites": [["Sr", "4e", 0, 0.0582, 0.25], ["Sr", "4e", 0, 0.5655, 0.25], ["Sr", "4e", 0, 0.8136, 0.25], ["Si", "8f", 0.1514, 0.3209, 0.3441], ["As", "8f", 0.245, 0.4334, 0.2523], ["As", "8f", 0.2467, 0.1968, 0.2816]], "relaxed_in": "r²SCAN+rVV10", "starting_structure": "a measured one from the Crystallography Open Database"}, "ground_state": {"method": "r²SCAN+rVV10", "program": "dft", "energy_above_hull_meV_per_atom": 0, "magnetic_order": "none"}, "notes_on_the_results": {"notes": ["By Löwdin's projections, As1's p orbital along the axis of Vzz holds 1.11 electrons, and the two across it 1.45 each on average; As2's p orbital along the axis of Vzz holds 1.52 electrons, and the two across it 1.18 each on average. These counts move charge from anions to cations, so they compare only between sites with like neighbours, and to about 0.03 electron. In our tests such counts followed large changes of a gradient, but not always those of about 10%."]}, "run_times": {"this_property": ["r²SCAN+rVV10 single point with electric field gradients (18 atoms, 90 k-points): 18 s on 16 vCPUs (AMD EPYC).", "r²SCAN+rVV10 single point (18 atoms, 90 k-points): 20 s on 16 vCPUs (AMD EPYC).", "Together these used 10 vCPU-minutes."]}}